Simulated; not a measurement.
{"formula": "SrMg2Ga", "space_group": "P4/nmm", "property": "electric field gradients and quadrupole couplings", "method": {"name": "r²SCAN", "program": "dft", "known_error": "In our tests on 74 crystals, 83 quadrupole couplings of various elements lay typically 10% from the measured ones, and within 25% four times in five, though small ones can be far off."}, "notes": ["The gradients are for atoms at rest. Vzz is the tensor's principal value of largest size. A coupling is the size of eQVzz/h, for the isotope's tabulated quadrupole moment Q (Stone, IAEA, INDC(NDS)-0833, 2021). A site's number counts its element's sites in the structure's order."], "caution": "Some of these results are doubtful; see the notes after them.", "structure": {"origin_choice": 2, "cell": {"a": 4.441, "c": 11.054}, "sites": [["Sr", "2c", 0.25, 0.25, 0.2536], ["Mg", "2a", 0.75, 0.25, 0], ["Mg", "2c", 0.25, 0.25, 0.5752], ["Ga", "2c", 0.25, 0.25, 0.8403]], "relaxed_in": "r²SCAN", "starting_structure": "a calculated one from the Alexandria database"}, "values": {"sites": {"Sr": {"Vzz_1e21_V_per_m2": 3.68, "asymmetry": 0.0, "isotope": "87Sr", "quadrupole_coupling_size_MHz": 27.2, "highest_NQR_line_MHz": 4.53}, "Mg1": {"Vzz_1e21_V_per_m2": -0.52, "asymmetry": 0.0, "isotope": "25Mg", "quadrupole_coupling_size_MHz": 2.5, "highest_NQR_line_MHz": 0.749}, "Mg2": {"Vzz_1e21_V_per_m2": -1.18, "asymmetry": 0.0, "isotope": "25Mg", "quadrupole_coupling_size_MHz": 5.66, "highest_NQR_line_MHz": 1.7}, "Ga": {"Vzz_1e21_V_per_m2": -0.72, "asymmetry": 0.0, "Vzz_axis": "along c (towards a neighbouring Mg)", "isotope": "69Ga", "quadrupole_coupling_size_MHz": 2.99, "highest_NQR_line_MHz": 1.5}}}, "ground_state": {"method": "r²SCAN", "program": "dft", "energy_above_hull_meV_per_atom": 52, "magnetic_order": "none"}, "notes_on_the_results": {"notes": ["At Ga, a coarser mesh of k-points changes the gradient by 8%.", "By Löwdin's projections, Ga's p orbital along the axis of Vzz holds 1.17 electrons, and the two across it 1.05 each on average. These counts move charge from anions to cations, so they compare only between sites with like neighbours, and to about 0.03 electron. In our tests an imbalance of under 0.2 electron followed the gradient poorly.", "At Sr, Mg1 and Mg2, a coarser mesh of k-points may change the gradient by up to a quarter, or by 0.04 × 10²¹ V/m² where it is small.", "The remaining notes are on the crystal's structure and ground state.", "Another structure of this formula, one from Alexandria in space group Cmcm, lies 45 meV per atom below the crystal."]}, "run_times": {"this_property": ["r²SCAN single point with electric field gradients (8 atoms, 1,960 k-points): 21 s on 16 vCPUs (Intel Xeon).", "r²SCAN single point with electric field gradients (8 atoms, 784 k-points): 30 s on 4 vCPUs (Intel Xeon).", "r²SCAN single point (8 atoms, 384 k-points): 29 s on 4 vCPUs (Intel Xeon).", "Together these used 9.5 vCPU-minutes."]}}